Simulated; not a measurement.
{"material": "amorphous SiO₂/largely crystalline HfO₂ with an oxide layer of 50% Tc and 50% Y, at 3.6×10¹⁴ cations/cm²", "family": "thinner and thicker dipole layers between amorphous silica and largely crystalline hafnia", "design": {"dopant": "Tc", "codopant": "Y", "share": 50, "cations": 4}, "added_cations_1e14_per_cm2": {"Tc": 1.81, "Y": 1.81}, "method": "Learned potentials made this structure. NEP89 quenched the two films, and PET-MAD relaxed them, and then, with every mass set to 25 u, melted the middle of the stack at 5000 K, held it at 3200 K for 4.5 ps, cooled it to 1400 K in 9 ps and then to 100 K, and relaxed it. r²SCAN at 500 eV (PAW, Γ point, dipole correction) then relaxed it for up to 12 steps, towards 0.12 eV/Å. Atoms tagged 0 stayed where the potentials put them, and those tagged 2 moved as one body. The undoped stacks' and crystalline oxides' values were calculated beforehand in the DFT code, with the same PAW files. A threshold shift is the vacuum step of a blank, which is the same stack with a layer of HfO₂, less this stack's. In trials with Tc alone, at eight cations a cell, no chain of bonds joined the silica to the hafnia in 8 of 11 cells. The shift of such a cell is that of two separate faces with the oxide between them, and not of a bonded gate stack. The blank's layer has as many cations as this one. What HSE06 adds to the blank is taken from a blank with eight. No cell was tested for whether bonds still join the silica to the hafnia.", "check_against_measurements": "At this dose the method failed its check. With La, Al and Y, mean shifts from the blank were 0.165 V off, where predicting no shift gives 0.166, though the three came out in the measured order. From the stack with no layer, which wasn't the check's zero, they were 0.05 V off. The measured values were interpolated or scaled from other doses, and the other elements and quantities are unchecked at this one. No measured shift was compared for Tc. Measured with Y alone, in other stacks: −0.14 V for 0.1 nm of its oxide, and −0.22 V for 0.7 nm (Zheng et al., IEEE Transactions on Electron Devices, 2022).", "limits": "There is no silicon channel, gate metal or fixed charge, and the layer was put at the interface by hand. The potentials have no explicit long-range electrostatics. PET-MAD's energies favour large dipoles more than r²SCAN's do, so it probably exaggerates differences between layers. The slab's free faces can set its gap. The melt's height is fixed by an assumed volume for each oxide, which the added thickness mostly repeats.", "note": "This is one small glass. Its step scatters from glass to glass by 0.6 to 1.2 V, depending on the layer, so only the mean of many is a prediction. A state's shares are as the DFT code divides it among the atoms, and another division would give other shares.", "zero_of_the_shifts": "The blank only adds HfO₂ to HfO₂, which should shift nothing, yet its vacuum step lies 0.21 ± 0.05 V from that of the stack with no layer, for an unknown cause. So the zero of these shifts is unsure by about that much, and those from the blank were mostly more negative than the measured ones.", "threshold_shift_of_all_cells_V": {"mean": -0.266, "standard_error": 0.083, "cells": 114, "mean_from_the_stack_with_no_layer": -0.044}, "r2SCAN": {"vacuum_step_hafnia_less_silica_eV": -1.173, "slab_gap_eV": 1.69, "highest_filled_state_shares": {"Si": 0.0, "O": 0.96, "Hf": 0.03, "Y": 0.01, "Tc": 0.0}, "lowest_empty_state_shares": {"Si": 0.0, "O": 0.48, "Hf": 0.03, "Y": 0.0, "Tc": 0.48}, "threshold_shift_V": -0.651, "largest_force_left_eV_per_angstrom": 0.094, "dopants": {"Tc": {"effective_coordination_number": 4.09, "oxygen_bond_angstrom": 1.755, "share_of_its_oxygens_on_Si": 0.0, "share_of_its_oxygens_on_Hf": 0.67}, "Y": {"effective_coordination_number": 4.84, "oxygen_bond_angstrom": 2.223, "share_of_its_oxygens_on_Si": 0.5, "share_of_its_oxygens_on_Hf": 0.6}}, "Si_O_Si_bridges": 43, "oxygens_on_one_Si": 10, "O_O_bonds": 0}, "structure_from_the_learned_potentials": {"cell_angstrom": [10.5, 10.5, 29.0], "elements": "Si O Si O O O O O O Si O O Si O O O Si O O O Si O O O Si O O O O O Si O Si Si Si Si Si Si O O O O O Si Si O O O Si O O Si O Si Si O O Si O Si O O O O Si O O O O O Si O O Hf O O O O O O O O Hf Hf O Hf O O Hf O O O O O O O O O Hf Hf Hf Hf Hf Hf Hf O Hf O O O O O Hf Hf Hf Hf O O O Hf O O O Hf O O O Hf O O O O O Hf Hf O O O O Hf O Hf O O O Y O O Tc O Tc O Y O O O O O", "tags": "00101001100001000111111100000101000011100011011011010110011001000110111021122122111211212121211222121211122111121121221122221122221212211212122111111111111111", "positions_angstrom": [[4.132, 8.754, 6.085], [2.688, 8.373, 5.383], [9.823, 9.475, 12.606], [7.721, 10.191, 6.446], [8.403, 8.701, 12.194], [3.812, 10.216, 6.693], [1.936, 1.716, 6.203], [3.778, 3.111, 10.245], [3.362, 8.993, 12.38], [5.612, 3.394, 6.797], [0.353, 2.418, 8.293], [10.269, 0.332, 6.799], [8.254, 7.881, 8.62], [9.489, 2.687, 10.486], [8.756, 3.938, 8.055], [3.432, 5.638, 8.503], [9.342, 2.672, 8.887], [1.439, 1.572, 10.528], [4.522, 6.72, 11.908], [6.23, 2.055, 10.53], [4.329, 8.234, 11.269], [5.852, 4.743, 10.606], [2.222, 0.694, 13.458], [1.354, 6.58, 10.216], [0.407, 1.832, 6.755], [3.043, 1.366, 8.473], [9.001, 9.326, 8.603], [4.945, 4.82, 6.374], [0.233, 7.231, 5.705], [0.534, 8.51, 12.085], [9.237, 6.753, 6.143], [3.528, 7.939, 9.878], [8.638, 3.799, 6.429], [2.546, 6.866, 9.128], [3.883, 5.871, 6.948], [1.753, 7.31, 6.23], [0.724, 6.908, 11.703], [6.05, 1.065, 14.586], [3.74, 0.761, 11.225], [9.83, 2.774, 5.928], [2.514, 5.866, 6.053], [5.71, 3.415, 8.401], [0.407, 2.532, 12.668], [1.321, 2.001, 13.897], [7.04, 8.724, 6.227], [6.981, 1.609, 13.407], [9.719, 9.907, 14.135], [8.46, 1.379, 8.409], [5.412, 3.306, 9.981], [9.751, 0.345, 11.638], [4.424, 7.41, 6.973], [8.252, 7.152, 11.616], [5.634, 8.903, 5.423], [5.682, 5.561, 11.983], [0.044, 1.757, 11.316], [9.16, 6.843, 7.766], [8.917, 5.226, 5.715], [2.995, 1.69, 10.079], [7.908, 7.302, 10.052], [3.354, 1.25, 6.904], [6.888, 8.104, 7.749], [9.674, 6.388, 11.756], [7.098, 3.296, 6.132], [4.581, 2.198, 6.393], [8.854, 0.055, 7.559], [2.415, 3.195, 14.176], [4.892, 0.272, 13.615], [1.863, 7.658, 7.85], [7.099, 6.286, 12.334], [5.666, 9.09, 11.121], [3.526, 0.068, 12.704], [8.114, 7.74, 5.48], [9.209, 1.507, 23.563], [6.611, 1.338, 17.517], [6.767, 3.237, 18.407], [6.4, 1.504, 23.613], [9.21, 5.009, 23.56], [7.162, 0.345, 15.601], [1.47, 3.256, 21.801], [3.966, 8.505, 23.564], [9.271, 4.46, 17.232], [9.177, 6.728, 18.378], [9.336, 0.605, 15.777], [0.004, 10.254, 23.189], [4.982, 4.591, 13.069], [1.726, 3.232, 19.177], [3.96, 1.512, 23.559], [7.987, 1.548, 20.023], [7.838, 1.506, 22.09], [8.225, 8.388, 19.998], [4.002, 6.755, 21.604], [0.148, 6.436, 16.004], [9.216, 8.507, 23.563], [10.436, 1.698, 19.252], [3.931, 6.808, 17.406], [3.958, 5.009, 23.564], [6.399, 5.005, 23.614], [3.995, 3.262, 21.604], [5.245, 3.402, 19.644], [5.254, 6.756, 23.189], [7.07, 6.745, 19.24], [2.589, 5.007, 22.088], [8.876, 3.213, 19.11], [10.285, 7.442, 19.835], [3.639, 6.684, 19.45], [6.72, 3.256, 21.8], [0.007, 6.756, 23.185], [10.21, 10.272, 17.311], [7.301, 10.136, 18.22], [0.242, 9.311, 19.539], [5.222, 1.819, 15.813], [9.246, 3.255, 21.606], [3.092, 5.024, 13.529], [1.463, 0.32, 18.433], [7.837, 5.006, 22.089], [4.445, 9.892, 19.527], [9.249, 10.254, 21.605], [1.151, 5.006, 23.611], [7.898, 5.009, 20.0], [8.97, 10.43, 19.257], [1.15, 1.505, 23.617], [6.407, 8.507, 23.615], [6.724, 10.255, 21.797], [5.25, 3.256, 23.187], [3.774, 3.472, 18.415], [2.639, 5.0, 20.042], [6.725, 6.757, 21.803], [5.257, 10.254, 23.188], [1.474, 10.256, 21.801], [4.0, 10.253, 21.606], [0.053, 4.371, 19.364], [9.25, 6.757, 21.603], [5.274, 1.248, 19.18], [2.593, 8.507, 22.09], [2.586, 1.506, 22.09], [2.455, 1.43, 19.984], [1.529, 4.497, 17.263], [1.476, 6.758, 21.795], [5.511, 4.541, 16.232], [0.0, 3.255, 23.19], [3.238, 10.029, 18.012], [7.842, 8.506, 22.091], [1.157, 8.504, 23.612], [2.863, 8.459, 20.051], [1.64, 6.12, 12.761], [3.409, 3.226, 16.311], [5.363, 5.48, 19.541], [5.398, 8.1, 19.433], [0.117, 5.561, 17.425], [8.566, 1.873, 17.288], [5.188, 6.222, 16.297], [1.188, 6.705, 18.586], [6.766, 0.391, 11.634], [1.888, 2.005, 17.449], [6.594, 6.763, 17.248], [5.359, 7.058, 14.854], [0.331, 1.742, 15.119], [3.356, 5.381, 15.359]]}, "structure_after_r2SCAN": {"cell_angstrom": [10.5, 10.5, 29.0], "elements": "Si O Si O O O O O O Si O O Si O O O Si O O O Si O O O Si O O O O O Si O Si Si Si Si Si Si O O O O O Si Si O O O Si O O Si O Si Si O O Si O Si O O O O Si O O O O O Si O O Hf O O O O O O O O Hf Hf O Hf O O Hf O O O O O O O O O Hf Hf Hf Hf Hf Hf Hf O Hf O O O O O Hf Hf Hf Hf O O O Hf O O O Hf O O O Hf O O O O O Hf Hf O O O O Hf O Hf O O O Y O O Tc O Tc O Y O O O O O", "tags": "00101001100001000111111100000101000011100011011011010110011001000110111021122122111211212121211222121211122111121121221122221122221212211212122111111111111111", "positions_angstrom": [[4.132, 8.754, 6.085], [2.688, 8.373, 5.383], [9.967, 9.422, 12.469], [7.721, 10.191, 6.446], [8.517, 8.66, 12.154], [3.812, 10.216, 6.693], [1.936, 1.716, 6.203], [3.865, 3.052, 10.299], [3.508, 8.91, 12.428], [5.612, 3.394, 6.797], [0.353, 2.418, 8.293], [10.269, 0.332, 6.799], [8.254, 7.881, 8.62], [9.527, 2.67, 10.484], [8.756, 3.938, 8.055], [3.432, 5.638, 8.503], [9.342, 2.672, 8.887], [1.509, 1.583, 10.517], [4.579, 6.586, 11.882], [6.298, 1.958, 10.451], [4.398, 8.133, 11.276], [5.998, 4.666, 10.573], [2.424, 0.685, 13.408], [1.36, 6.471, 10.162], [0.407, 1.832, 6.755], [3.043, 1.366, 8.473], [9.001, 9.326, 8.603], [4.945, 4.82, 6.374], [0.233, 7.231, 5.705], [0.645, 8.454, 11.911], [9.237, 6.753, 6.143], [3.519, 7.906, 9.922], [8.638, 3.799, 6.429], [2.546, 6.866, 9.128], [3.883, 5.871, 6.948], [1.753, 7.31, 6.23], [0.79, 6.832, 11.655], [6.342, 0.945, 14.437], [3.808, 0.626, 11.132], [9.83, 2.774, 5.928], [2.514, 5.866, 6.053], [5.71, 3.415, 8.401], [0.468, 2.444, 12.662], [1.502, 1.983, 13.822], [7.04, 8.724, 6.227], [7.254, 1.443, 13.225], [10.009, 9.833, 13.998], [8.46, 1.379, 8.409], [5.487, 3.239, 9.978], [9.851, 0.282, 11.511], [4.424, 7.41, 6.973], [8.336, 7.105, 11.603], [5.634, 8.903, 5.423], [5.807, 5.467, 11.952], [0.103, 1.731, 11.28], [9.16, 6.843, 7.766], [8.917, 5.226, 5.715], [3.062, 1.648, 10.077], [7.963, 7.272, 10.046], [3.354, 1.25, 6.904], [6.888, 8.104, 7.749], [9.741, 6.324, 11.758], [7.098, 3.296, 6.132], [4.581, 2.198, 6.393], [8.854, 0.055, 7.559], [2.578, 3.203, 14.028], [5.101, 0.224, 13.499], [1.863, 7.658, 7.85], [7.178, 6.251, 12.318], [5.755, 8.942, 11.078], [3.693, 0.002, 12.654], [8.114, 7.74, 5.48], [9.666, 1.372, 23.34], [6.97, 1.237, 17.355], [7.156, 3.125, 18.22], [6.857, 1.37, 23.39], [9.667, 4.874, 23.338], [7.462, 0.223, 15.44], [1.927, 3.121, 21.579], [4.422, 8.371, 23.341], [9.648, 4.287, 17.045], [9.596, 6.582, 18.133], [9.655, 0.468, 15.658], [0.461, 10.119, 22.967], [5.139, 4.461, 13.011], [2.122, 3.103, 18.932], [4.417, 1.377, 23.336], [8.426, 1.411, 19.808], [8.294, 1.372, 21.867], [8.671, 8.245, 19.767], [4.458, 6.62, 21.382], [0.533, 6.207, 15.744], [9.672, 8.373, 23.341], [10.887, 1.6, 19.007], [4.344, 6.754, 17.196], [4.414, 4.875, 23.342], [6.856, 4.87, 23.392], [4.452, 3.128, 21.381], [5.622, 3.285, 19.443], [5.711, 6.621, 22.967], [7.5, 6.608, 19.006], [3.045, 4.872, 21.865], [9.288, 3.104, 18.908], [10.719, 7.29, 19.595], [4.082, 6.552, 19.24], [7.177, 3.122, 21.578], [0.464, 6.621, 22.963], [10.6, 10.131, 17.138], [7.673, 10.016, 18.047], [0.684, 9.156, 19.325], [5.572, 1.745, 15.658], [9.703, 3.12, 21.384], [3.26, 5.036, 13.414], [1.925, 0.175, 18.224], [8.294, 4.872, 21.867], [4.919, 9.752, 19.312], [9.706, 10.12, 21.383], [1.607, 4.872, 23.388], [8.333, 4.885, 19.782], [9.396, 10.299, 19.028], [1.606, 1.37, 23.394], [6.863, 8.373, 23.393], [7.18, 10.12, 21.575], [5.706, 3.122, 22.965], [4.19, 3.352, 18.173], [3.089, 4.864, 19.818], [7.182, 6.623, 21.58], [5.714, 10.12, 22.965], [1.93, 10.122, 21.579], [4.456, 10.118, 21.384], [0.468, 4.263, 19.165], [9.706, 6.623, 21.381], [5.685, 1.145, 19.026], [3.049, 8.373, 21.867], [3.043, 1.372, 21.868], [2.884, 1.297, 19.76], [1.91, 4.305, 17.063], [1.933, 6.623, 21.573], [5.866, 4.467, 15.966], [0.457, 3.12, 22.967], [3.718, 9.908, 17.805], [8.298, 8.372, 21.868], [1.613, 8.37, 23.39], [3.321, 8.336, 19.825], [1.733, 6.096, 12.715], [3.797, 3.14, 16.082], [5.799, 5.358, 19.306], [5.848, 7.947, 19.208], [0.504, 5.399, 17.203], [8.934, 1.724, 17.147], [5.57, 6.148, 16.074], [1.597, 6.56, 18.324], [6.898, 0.263, 11.478], [2.353, 1.831, 17.214], [7.006, 6.648, 17.002], [5.712, 7.004, 14.642], [0.582, 1.698, 15.088], [3.67, 5.354, 15.216]]}, "run_times": ["melt and quench of 2 cells with the learned potential PET-MAD, 64 runs (158 atoms): 2,080 to 5,128 s each on 4 vCPUs (AMD EPYC, Intel Xeon).", "r²SCAN relaxation, 128 runs (158 atoms): 125 to 677 s each on 16 vCPUs (AMD EPYC, Intel Xeon).", "HSE06 single point, 3 runs (158 atoms): 720 to 1,061 s each on 16 vCPUs (AMD EPYC)."]}